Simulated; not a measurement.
{"formula": "Cu2ZnSnS4", "space_group": "P-42c", "property": "Seebeck coefficient against doping and temperature", "of": {"carriers": "electrons"}, "method": {"name": "Boltzmann equation at a constant relaxation time, on HSE06's bands with spin–orbit coupling, as our own script fitted them to its levels and r²SCAN's", "program": "The DFT code and BoltzTraP2 26.3.1", "known_error": "In our tests on 16 doped crystals with gaps under 1 eV in r²SCAN, it missed 66 measured coefficients by 20 μV/K in the median, and nine in ten by under 70. Our checks add no k-points between the lines that a note describes, so a value can occasionally be off by several times what they show, above all where many bands cross near an edge, as in a supercell."}, "notes": ["Each mass is that of one parabolic band with as many electrons and the same conductivity or Seebeck coefficient.", "The values without an axis are for grains of all orientations side by side.", "While one sign of carrier conducts, the coefficient depends on how the relaxation time changes with energy, and not on its length. The second set of values has scattering in proportion to the density of states, which in doped crystals missed measurements by more, nearly always falling short, and sometimes had the wrong sign.", "Doping only moves the Fermi level in the static crystal's bands, which is crude at 10²¹ per cm³. Phonon drag and polarons are left out, and whether the crystal can be so doped or so heated isn't calculated.", "The remaining notes are on the crystal's structure and ground state.", "r²SCAN puts Cu's and Ag's filled d levels too high, so such a compound's gap is typically 0.6 to 1.1 eV too narrow, and can close."], "caution": "Some of these results are doubtful; see the notes after them.", "values": {"net_doping_per_cm3": [1e+18, 1e+19, 1e+20, 1e+21], "seebeck_coefficient_microvolt_per_K": {"300 K": [-276, -110, -33, null], "600 K": [-371, -187, -77, null], "900 K": [-440, -252, -124, null]}, "seebeck_coefficient_with_scattering_by_density_of_states_microvolt_per_K": {"300 K": [-226, -68, 0, null], "600 K": [-310, -127, -2, null], "900 K": [-364, -174, -21, null]}, "seebeck_coefficient_by_axis_microvolt_per_K": {"a": {"300 K": [-276, -110, -34, null], "600 K": [-371, -187, -80, null], "900 K": [-443, -255, -132, null]}, "c": {"300 K": [-276, -109, -31, null], "600 K": [-369, -185, -69, null], "900 K": [-434, -244, -107, null]}}, "conductivity_over_relaxation_time_1e18_per_ohm_m_s": {"300 K": [0.14, 1.3, 9.0, null], "600 K": [0.13, 1.2, 8.5, null], "900 K": [0.11, 1.0, 7.7, null]}, "conductivity_over_relaxation_time_by_axis_1e18_per_ohm_m_s": {"a": {"300 K": [0.15, 1.4, 9.3, null], "600 K": [0.13, 1.2, 8.9, null], "900 K": [0.11, 1.1, 8.1, null]}, "c": {"300 K": [0.14, 1.3, 8.3, null], "600 K": [0.12, 1.1, 7.8, null], "900 K": [0.1, 0.98, 6.8, null]}}, "undoped_seebeck_coefficient_microvolt_per_K": {"600 K": -606, "900 K": -383}, "undoped_seebeck_coefficient_with_scattering_by_density_of_states_microvolt_per_K": {"600 K": -1067, "900 K": -703}, "undoped_seebeck_coefficient_by_axis_microvolt_per_K": {"a": {"600 K": -614, "900 K": -390}, "c": {"600 K": -590, "900 K": -368}}, "undoped_conductivity_over_relaxation_time_1e18_per_ohm_m_s": {"600 K": 1.9e-05, "900 K": 0.0023}, "undoped_conductivity_over_relaxation_time_by_axis_1e18_per_ohm_m_s": {"a": {"600 K": 1.9e-05, "900 K": 0.0023}, "c": {"600 K": 1.8e-05, "900 K": 0.0022}}, "undoped_carriers_of_each_sign_per_cm3": {"600 K": 120000000000000.0, "900 K": 1.6e+16}, "fermi_level_above_the_conduction_band_bottom_eV": {"300 K": [-0.01, 0.08, 0.33, null], "600 K": [-0.09, 0.05, 0.3, null], "900 K": [-0.2, -0.01, 0.26, null]}, "conductivity_mass_in_electron_masses": {"300 K": [0.2, 0.21, 0.31, null], "600 K": [0.22, 0.23, 0.33, null], "900 K": [0.26, 0.27, 0.37, null]}, "seebeck_mass_in_electron_masses": {"300 K": [0.18, 0.19, 0.24, null], "600 K": [0.19, 0.2, 0.29, null], "900 K": [0.22, 0.23, 0.34, null]}, "highest_power_factor_over_relaxation_time_1e10_W_per_m_K2_s": {"300 K": 3.3, "600 K": 11, "900 K": 21}, "doping_at_that_power_factor_per_cm3": {"300 K": 3e+20, "600 K": 4e+20, "900 K": 5e+20}, "seebeck_coefficient_at_that_power_factor_microvolt_per_K": {"300 K": -41, "600 K": -72, "900 K": -95}, "with_a_coefficient_of_at_least_100_microvolt_per_K": {"highest_power_factor_over_relaxation_time_1e10_W_per_m_K2_s": {"300 K": 1.6, "600 K": 4.5, "900 K": 20}, "doping_at_that_power_factor_per_cm3": {"300 K": 7e+18, "600 K": 3e+19, "900 K": 4e+20}, "seebeck_coefficient_at_that_power_factor_microvolt_per_K": {"300 K": -133, "600 K": -127, "900 K": -100}}, "gap_of_these_bands_eV": 1.28}, "structure": {"cell": {"a": 5.414, "c": 10.822}, "sites": [["Cu", "2b", 0.5, 0, 0.25], ["Cu", "2e", 0, 0, 0], ["Zn", "2f", 0.5, 0.5, 0], ["Sn", "2d", 0, 0.5, 0.25], ["S", "8n", 0.235, 0.2571, 0.6209]], "relaxed_in": "r²SCAN", "starting_structure": "a calculated one from the Open Quantum Materials Database"}, "ground_state": {"method": "r²SCAN", "program": "dft", "energy_above_hull_meV_per_atom": 3, "magnetic_order": "none"}, "notes_on_the_results": {"notes": ["The bands are r²SCAN's, corrected by a fit to HSE06's own levels at 36 k-points. Near the edges the fit misses a point that is left out of it by about 2 meV, on average.", "The bands have a gap of 1.28 eV, against a gap of 0.44 eV in r²SCAN with spin–orbit coupling.", "Within 0.3 eV of their bottom, the conduction bands have minima at Γ (one valley).", "The sums count the calculated bands' states within 1.2 eV of the band edges, with BoltzTraP2's limit on the Fermi function's argument (fd._FD_XMAX) set to 60. For the second set, our script finds the mean squared velocity at each energy in bins of 0.005 meV, on up to eight randomly shifted k-meshes.", "BoltzTraP2 interpolated the bands from 566 k-points that symmetry leaves distinct, and misses further points near the edges by about 1 meV. The crystal's lattice planes lie up to 10.8 Å apart, so each k-point near a band edge was put on a line of 16 across the zone, at right angles to those planes. As a check, the sums were repeated with lines of half as many, and with a Fourier series that is smoother from one line to the next, each time with other random shifts. That changes the given tables of Seebeck coefficients and conductivities by 3% or less, with a coefficient's size taken as at least 86 μV/K and at most 500.", "The undoped values hang on the gap, and the coefficient above all on the assumption that electrons and holes have the same relaxation time. At 600 and 900 K they hold only for a perfect crystal, since a real one's defects can outnumber so few carriers. At 300 K so few carriers cross the gap that they aren't given.", "A null Seebeck coefficient at one doping is where the Fermi level would lie over 0.5 eV beyond the gap, which wasn't calculated.", "The highest power factor is sought among the dopings of 10¹⁷ to 10²¹ per cm³ that give the coefficient the carriers' own sign, and leave the Fermi level within 0.5 eV of the gap. At 300, 600 and 900 K it is still rising at one of those limits. At 300, 600 and 900 K its coefficient is under 100 μV/K in size, so the carriers' own conduction of heat would leave a poor thermoelectric."]}, "run_times": {"this_property": ["r²SCAN+SOC single point with band energies, 6 runs (16 atoms, 64 k-points): from 22 s (bands at 6 k-points) to 72 s (bands at 77 k-points) on 16 vCPUs (AMD EPYC), summing to 4.4 min.", "Gaussian-process model of a hybrid's correction to the bands, 3 runs: 2 to 3 s each on 4 vCPUs (AMD EPYC), summing to 7 s.", "HSE06+SOC single point with band energies, 4 runs (16 atoms, 18 k-points, light settings): from 98 s to 3.3 min (both of those: bands at 9 k-points) on 32 vCPUs (AMD EPYC), summing to 8.6 min.", "r²SCAN+SOC single point with band energies, 5 runs (16 atoms, 64 k-points): from 78 s to 1.8 min (both of those: bands at 79 k-points) on 16 vCPUs (Intel Xeon), summing to 7.7 min.", "BoltzTraP2, band interpolation and Boltzmann transport, 3 runs (16 atoms, 20 bands): from 37 s to 57 s (both of those: 566 irreducible k-points) on 4 vCPUs, summing to 2.4 min.", "BoltzTraP2, band interpolation and search for valleys (16 atoms, 20 bands, 178 irreducible k-points): 10 s on 4 vCPUs (Intel Xeon).", "Together these used 7.9 vCPU-hours."]}}